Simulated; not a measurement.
{"formula": "La2ScSn", "space_group": "P4/mmm", "property": "altermagnetism and spin splitting", "method": {"name": "r²SCAN", "program": "dft", "known_error": "Its classing of a given order agreed with a second analysis for all 137 antiferromagnets in our tests, so it is as sure as the calculated order and structure."}, "notes": ["The values leave out spin–orbit coupling."], "caution": "The crystal's structure or ground state is in some doubt; see the notes after the results.", "structure": {"cell": {"a": 4.823, "c": 5.022}, "sites": [["La", "2e", 0, 0.5, 0.5], ["Sc", "1a", 0, 0, 0], ["Sn", "1c", 0.5, 0.5, 0]], "relaxed_in": "r²SCAN", "starting_structure": "a calculated one from the Alexandria database"}, "values": {"is_altermagnet": false, "largest_spin_moment_within_a_sphere_μB": 0.5}, "ground_state": {"method": "r²SCAN", "program": "dft", "energy_above_hull_meV_per_atom": 113, "magnetic_order": "antiferromagnetic", "kind_of_order_is_decided_in_this_method": false}, "notes_on_the_results": {"notes": ["In the calculated order, spins are parallel out to 4.82 Å, and opposed in all of the Sc–Sc pairs at 5.02 Å and in none at 6.82 Å. The real crystal's pattern can be another.", "It isn't an altermagnet, since a translation takes one spin's atoms to the other's, which makes the two spins' bands the same at every k-point. None of the orders that were searched is one.", "The remaining notes are on the crystal's structure and ground state.", "The magnetic order is undecided, since the lowest states are too close to rank with confidence. DFT often gives a metal weak moments that the real one lacks, so this one's may not be real."]}}